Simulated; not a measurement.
{"formula": "NdOF", "space_group": "R-3m", "property": "relaxed structure and formation energy", "method": {"name": "r²SCAN", "program": "our DFT code", "known_error": "On compounds of trivalent lanthanides with 4f in the core in our tests, it missed measured volumes by 1.5% and five formation enthalpies by 0.1 eV per atom on average. Its competing phases and elements may have used any of our builds. Put on one zero, their energies agreed within 0.13 meV per atom in nine of ten, but about one magnetic run in fifty ended in another state."}, "notes": ["A learned potential took the relaxation's first steps, and DFT finished it. No distortion of lower symmetry was looked for, except any that an order of spins or orbitals brings, so the crystal may be unstable against one.", "The hull is built from a list of measured and predicted phases of these elements, in the same method. Most of those were relaxed by a learned potential and then loosely by DFT, which in a few left the potential's cell as it was.", "The formation energy is relative to double hcp Nd, O₂ molecules and F₂ molecules.", "Nd is calculated as trivalent, with its 4f electrons held in the core, so their moment and levels are left out. Its PAW file is pslibrary's, regenerated with an added f projector that was set by agreement with VASP.", "Holding 4f in the core leaves false steps in formation energy from one lanthanide to the next. In our tests against measurement, and relative to La₂O₃, the sesquioxides in plain r²SCAN are bound too weakly by 0.4 eV for each Pr, 0.25 for Nd and 0.1 for Sm, and too strongly by up to 0.1 for Tb to Er and 0.2 for Tm. Gd's and Lu's, with 4f in the valence, are 0.15 and 0.2 too weak on that scale. The steps are smaller in alloys. The energy above the hull mostly cancels these steps. A frozen 4f shell overstates the lanthanides' contraction. In our r²SCAN tests against measured cells, insulators' volumes were typically 2% too large with Pr or Nd and 1 to 2% too small with Dy to Tm, against 0.5% too large with Y, La or Lu.", "The gap in r²SCAN is usually too narrow, but the 4f levels that are left out, above all Pr's and Tb's, can really lie inside a wide gap, and make the real one narrower still."], "values": {"formation_energy_eV_per_atom": -4.089, "energy_above_hull_meV_per_atom": 0, "band_gap_eV": 4.95, "gap_is_direct": true, "least_direct_gap_eV": 4.95, "density_g_per_cm3": 6.63, "volume_Å3_per_atom": 14.95, "magnetic_order_without_4f_moments": "none", "dimensions_of_bonding": 3, "is_polar": false, "nearest_neighbours_Å": {"Nd–O": 2.37, "Nd–F": 2.52}, "neighbours": {"Nd": "4 O (3 at 2.37 and 1 at 2.38 Å) and 4 F (1 at 2.52 and 3 at 2.53 Å) [NdO₄F₄ cube]", "O": "4 Nd (3 at 2.37 and 1 at 2.38 Å)", "F": "4 Nd (1 at 2.52 and 3 at 2.53 Å)"}, "shortest_distances_of_other_pairs_Å": {"Nd–Nd": 3.76}, "lowest_mixture_of_other_formulas": [{"formula": "Nd5O4F7", "space_group": "C2", "share_of_atoms": 0.762, "formation_energy_eV_per_atom": -4.165, "structure_is_by_analogy": true}, {"formula": "Nd2O3", "space_group": "Ia-3", "share_of_atoms": 0.238, "formation_energy_eV_per_atom": -3.616, "structure_is_from": "the Materials Project"}], "energy_above_that_mixture_meV_per_atom": -54}, "measured": ["Measured at an unlisted temperature: a = 3.950 Å and c = 19.628 Å (Beaury et al., Solid State Sciences 4, 1039, 2002; COD 1531113). The relaxed volume is 1.5% larger. In the measured cell, the relaxed fractional coordinates put every atom within 0.01 Å of its measured place.", "The measured enthalpy of formation is −4.152 eV per atom, at 298 K, by oxide melt solution calorimetry, taken here to be of the form with space group R-3m (Yang, thesis, 2022).", "A measured enthalpy of formation is usually for about 298 K, and from the elements in their standard states. It includes zero-point motion and the heat that the compound and its elements take up from 0 K, which a calculated formation energy leaves out.", "Measured on NdOF (phase not stated): density 6.69 g/cm³.", "Measured: formation enthalpy -1202 kJ/mol, or -4.152 eV/atom (powder, 298 K, oxide melt drop solution calorimetry).", "Measured: formation enthalpy -4.152 eV/atom (powder, 298 K, oxide melt drop solution calorimetry).", "Measured: formation enthalpy -1202 kJ/mol (powder, 298 K, oxide melt drop solution calorimetry).", "Measured: volume 14.74 Å³/atom (diffraction)."], "structure": {"cell": {"a": 3.967, "c": 19.748}, "sites": [["Nd", "6c", 0, 0, 0.242], ["O", "6c", 0, 0, 0.1216], ["F", "6c", 0, 0, 0.3698]], "relaxed_in": "r²SCAN", "before_relaxation": {"source": "a measured one from the Crystallography Open Database", "space_group": "R-3m", "cell": {"a": 3.95, "c": 19.628}, "sites": [["Nd", "6c", 0, 0, 0.2424], ["O", "6c", 0, 0, 0.1218], ["F", "6c", 0, 0, 0.3701]]}}, "notes_on_the_results": {"notes": ["Through its 4 O and 4 F, Nd shares edges with 12 Nd.", "Another structure of this formula, one built by analogy with a form of CeOF, in space group P4/nmm, lies 11 meV per atom above the crystal.", "The relaxed crystal is itself among the listed phases, one from the Materials Project, and the Materials Project or the COD lists a sample in its space group.", "No moments survive from a start with parallel spins.", "The band gap is direct, at a point near k = (0.34, 0.34, 0). The valence bands are as high at a point near k = (0.33, 0.33, 0.5), to within 0.01 eV. Here k is in the reciprocal axes of the conventional cell."]}, "run_times": {"relaxation_and_ground_state": ["Our DFT code, r²SCAN single point, 2 runs (6 atoms): 6 s (108 k-points, spin-polarised) and 6 s (500 k-points) on 4 vCPUs (AMD EPYC).", "Our DFT code, r²SCAN relaxation (6 atoms, 108 k-points, 6 steps): 8 s on 4 vCPUs (AMD EPYC).", "Our DFT code, r²SCAN single point with band energies, 2 runs (6 atoms, 108 k-points): 5 s (bands at 17 k-points) and 7 s (bands at 90 k-points) on 4 vCPUs (AMD EPYC).", "Together these used 2.1 vCPU-minutes."]}}